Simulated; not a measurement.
{"formula": "K3MgNi2F9", "space_group": "P-3m1", "property": "band gap", "method": {"name": "HSE06, without phonons or spin–orbit coupling", "program": "dft", "known_error": "In our tests on 44 magnetic insulators of 3d metals, HSE06 missed the measured gap, mostly an edge of absorption, by 0.7 eV on average, and was usually too wide."}, "notes": ["Excitations within a partly filled d shell can absorb light far below this gap.", "The remaining notes are on the crystal's structure and ground state.", "r²SCAN+U can choose the wrong magnetic order, or give one to a crystal that really has none."], "values": {"band_gap_eV": 6.47, "gap_type": "direct", "valence_top_at": "L", "conduction_bottom_at": "L", "least_direct_gap_eV": 6.47, "sizes_of_the_largest_moments_within_atomic_spheres_μB": {"Ni": 1.76}}, "structure": {"cell": {"a": 5.659, "c": 6.934}, "sites": [["K", "1a", 0, 0, 0], ["K", "2d", "1/3", "2/3", 0.3298], ["Mg", "1b", 0, 0, 0.5], ["Ni", "2d", "1/3", "2/3", 0.8302], ["F", "3e", 0.5, 0, 0], ["F", "6i", 0.1655, 0.8345, 0.6647]], "relaxed_in": "r²SCAN+U (U = 2.4 eV on Ni)", "starting_structure": "a calculated one from the Alexandria database"}, "ground_state": {"method": "r²SCAN+U", "program": "dft", "energy_above_hull_meV_per_atom": 2, "band_gap_eV": 5.37, "magnetic_order": "antiferromagnetic"}, "run_times": {"this_property": ["HSE06 single point with band energies (15 atoms, 36 k-points, bands at 3 k-points, spin-polarised): 76 s on 16 vCPUs (Intel Xeon)."]}}